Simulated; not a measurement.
{"formula": "Fr2RbEuCl6", "space_group": "R-3m", "property": "orbital make-up of the electronic states", "method": {"name": "r²SCAN+rVV10, with Löwdin's projections of the states", "program": "our DFT code", "known_error": "In our tests on 61 crystals, our DFT code and VASP agreed within 0.05 eV on a centre and 1 point on a share nine times in ten, but another choice of orbitals often changes a share by 10 to 60% of itself, and typically moves a centre by 0.1 eV, or by 0.3 for an early metal's d and 0.7 for a metal's p."}, "notes": ["Our DFT code projects the states on free atoms' orbitals, made orthogonal by Löwdin's method, and our own script averages over energy, so counts and shares are approximate.", "A shell's centre is the mean energy of the middle 80% of its filled states, over all its element's atoms, and its marks are the means around their 10% and 90% points. Its count includes its share of the bonds, so a formally empty shell has one too.", "Energies are from the valence-band top, and states are counted down to −12 eV, or −17 for Rb 4p, Eu 5d and Cl 3p. A shell may have gaps between its marks, so its centre is a mean and needn't be a level. Weight in a distant band can pull a mark far out, and the centre too.", "The shares of the highest filled and the lowest empty state are means over any states that are degenerate with them. Those within 0.3 eV can differ, since a flatter band nearby can outweigh that state.", "The rest of the states lies in shells that aren't named, such as most elements' outer s, or in no orbital, as between the atoms. Most metals' empty p shells aren't projected on, so their neighbours' counts and shares take in part of that weight.", "The d shell of Eu is wide enough to take in part of the neighbours' states, so its weight in the filled states can be too high.", "These states are calculated without spin–orbit coupling, which would split Eu 4f and Rb 4p.", "The remaining notes are on the crystal's structure and ground state.", "Nearly all the compounds of Fr from which the hull is built are copies of like elements' compounds, so a missing competing phase is likelier than usual.", "r²SCAN puts Eu's filled 4f levels too high, which narrows the gap of a compound of divalent Eu or closes it, and its volume can be 5% too small. It also binds trivalent Eu too weakly, by about 0.6 eV for each Eu atom beyond its usual error, in our test against measurement.", "Beside the open 4f shell of trivalent Ce, Eu or Yb, the gap in r²SCAN+rVV10 usually opens at the 4f levels, and was 4 to 8 times too narrow in our tests on five oxides.", "r²SCAN+rVV10 can choose the wrong magnetic order, or give one to a crystal that really has none."], "caution": "The crystal's structure or ground state is in some doubt; see the notes after the results.", "structure": {"cell": {"a": 7.855, "c": 21.298}, "sites": [["Fr", "6c", 0, 0, 0.2326], ["Rb", "3a", 0, 0, 0], ["Eu", "3b", 0, 0, 0.5], ["Cl", "18h", 0.1632, 0.8368, 0.5698]], "relaxed_in": "r²SCAN+rVV10", "starting_structure": "a guess, made by putting other elements into another crystal's structure, with its cell estimated from like compounds, by learned potentials and a fit to DFT's volumes"}, "values": {"filled_shells": {"Rb 4p": {"electrons_per_atom": 6.0, "centre_eV": -8.37, "lower_mark_eV": -8.4, "upper_mark_eV": -8.3}, "Eu 5d": {"electrons_per_atom": 1.8, "centre_eV": null, "lower_mark_eV": null, "upper_mark_eV": -1.4}, "Eu 4f": {"electrons_per_atom": 6.2, "centre_eV": -0.93, "lower_mark_eV": -1.5, "upper_mark_eV": -0.2}, "Cl 3p": {"electrons_per_atom": 5.6, "centre_eV": -1.08, "lower_mark_eV": -1.8, "upper_mark_eV": -0.4}}, "shares_within_0.3_eV_of_the_valence_band_top_percent": {"Eu 4f": 51, "Cl 3p": 47, "the rest": 2}, "shares_within_0.3_eV_of_the_conduction_band_bottom_percent": {"Eu 4f": 79, "Cl 3p": 19, "the rest": 1}, "shares_of_the_highest_filled_state_percent": {"Cl 3p": 61, "Eu 4f": 38, "the rest": 2}, "shares_of_the_lowest_empty_state_percent": {"Eu 4f": 85, "Cl 3p": 13, "the rest": 2}, "other_spins_edge_below_the_valence_band_top_eV": 0.35, "other_spins_edge_above_the_conduction_band_bottom_eV": 3.97, "top_and_bottom_have_opposite_spins": false}, "ground_state": {"method": "r²SCAN+rVV10", "program": "our DFT code", "energy_above_hull_meV_per_atom": 32, "magnetic_order": "ferromagnetic", "kind_of_order_is_decided_in_this_method": false}, "notes_on_the_results": {"notes": ["Part of Eu 5d lies far down, among the s bands, which pull its lower mark down to −13.3 eV, and can pull its centre too, which comes out at −3.98 eV, so neither is given as a value.", "The highest energy at which Rb 4p holds most of the states is −8.31 eV, and the next band begins 2.95 eV above that.", "The remaining notes are on the crystal's structure and ground state.", "The crystal's relaxation began in space group Fm-3m with 10 atoms in the primitive cell, and didn't keep that symmetry.", "Its Eu has a moment of about 6 μB, which marks it as trivalent, or nearly so. The real trivalent ion has no moment in its ground state, since its orbital moment, which is left out here, cancels its spin. r²SCAN+rVV10 also puts its one empty majority-spin 4f level at or just above the Fermi level, which closes any real gap or makes it far too narrow.", "The magnetic order is undecided, since the lowest states are too close to rank with confidence. The spins lie 7.9 Å or more apart and hardly couple, so they would be paramagnetic at all but the lowest temperatures.", "The gap depends on the order: in r²SCAN+rVV10 and on the same k-points, another state, with opposed spins and no net moment, has a gap that is 0.08 eV wider."]}, "run_times": {"this_property": ["Our DFT code, r²SCAN+rVV10 single point with density of states (10 atoms, 5×5×5 k-mesh, 10×10×10 k-mesh for the density of states, spin-polarised): 1.9 min on 16 vCPUs (Intel Xeon)."]}}